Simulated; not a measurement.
{"formula": "Ga4Sb3As", "space_group": "P-43m", "property": "core-level binding energy in X-ray photoemission", "of": {"line": "Ga 2p3/2"}, "method": {"name": "HSE06 without the valence electrons' spin–orbit coupling, with a core electron taken out of one atom in a supercell of 32 atoms, and the valence electrons relaxed (ΔSCF)", "program": "dft", "known_error": "In our tests without moments, this calculation in HSE06 put 15 measured lines of elements past Ti too low by 0.4 to 2.8 eV, so only differences between one element's crystals should be set against measurements."}, "notes": ["The hole leaves the supercell charged. The DFT code adds 0.15 eV for its periodic images, with the electrons' permittivity of 15.0 that it gives in r²SCAN.", "Counted from the valence band's top, an energy tells as much of that top as of the atom's charge, and a spectrum that is counted from the Fermi level would lie higher.", "If the valence band's top is mainly of the p states of Sb, spin–orbit coupling would raise it, and the energy with it, by tenths of an eV.", "The energies are the calculation's own, with no measured line to set their scale. In the supercell, the DFT code's search for a lower state of the electrons was off. Satellites, vibrations and surfaces are left out.", "The remaining notes are on the crystal's structure and ground state.", "With spin–orbit coupling a gap in r²SCAN+rVV10 is usually too narrow, so it needn't be nearer the real one than the gap without."], "caution": "The crystal's structure or ground state is in some doubt; see the notes after the results.", "values": {"binding_energy_from_the_valence_band_top_eV": 1113.93, "counted_from": "the valence band's top"}, "structure": {"cell": {"a": 5.993}, "sites": [["Ga", "4e", 0.241, 0.241, 0.241], ["Sb", "3c", 0, 0.5, 0.5], ["As", "1a", 0, 0, 0]], "relaxed_in": "r²SCAN+rVV10", "starting_structure": "an ordered model of a disordered alloy, made by putting other elements into a structure from the Materials Project or the Crystallography Open Database and relaxing it with the learned potential PET-OMat"}, "ground_state": {"method": "r²SCAN+rVV10", "program": "dft", "energy_above_hull_meV_per_atom": 24, "magnetic_order": "none"}, "notes_on_the_results": {"notes": ["The same calculation in plain r²SCAN gives 1119.51 eV. Part of that difference is the core's own, and alike in all of the element's crystals.", "The remaining notes are on the crystal's structure and ground state.", "In r²SCAN+rVV10, a gap as narrow as this crystal's is often half the real one, or less."]}, "run_times": {"this_property": ["HSE06 single point (8 atoms, 32 k-points): 8 s on 16 vCPUs (AMD EPYC).", "r²SCAN DFPT permittivity and Born charges with their ground state (8 atoms, 256 k-points, 256-point k-mesh for the density and further k-points of its own for the field's response): 31 s on 16 vCPUs (AMD EPYC).", "pydefect, image-charge correction: 2 s on 4 vCPUs (AMD EPYC).", "HSE06 ΔSCF core-level binding energy from a ground state and a spin-polarised core-hole run (32 atoms, 2×2×2 k-mesh): 12 min on 16 vCPUs (AMD EPYC).", "r²SCAN+rVV10 single point (8 atoms, 32 k-points): 6 s on 4 vCPUs (AMD EPYC).", "r²SCAN single point (8 atoms, 32 k-points): 7 s on 4 vCPUs (AMD EPYC).", "r²SCAN ΔSCF core-level binding energy from a ground state and a spin-polarised core-hole run (32 atoms, 2×2×2 k-mesh): 27 s on 16 vCPUs (AMD EPYC).", "Together these used 3.6 vCPU-hours."]}}